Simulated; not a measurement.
{"series": "added H (3/4 for each (1×1) cell), on bare (0001) faces of the class: layered", "what_changes": "the material, and with it the slab's cell and thickness", "about": "These values are gathered from the members' own records, and the series may have further members that aren't given here. A pair of members is compared in the methods that have both. The methods disagree on it if two put it in opposite orders, each by more than any stated margin, and it's otherwise too close to tell if one is within that margin. Signs are counted likewise. A percentage is null where the mean size is within the margin. Agreement between methods doesn't show that they're right.", "quantities": [{"quantity": "the mean energy of 1/2 H₂(g) → H(surface), in eV", "methods_and_checks": ["r²SCAN+rVV10, on the lowest structures that a search on learned potentials and DFT's relaxations found. A mean or a change counts from the starting surface. RPBE, rev-vdW-DF2 and HSE06 are single points on the r²SCAN+rVV10 structures and lattice, and of those only rev-vdW-DF2 has dispersion. The cell keeps the untreated lattice, so a modified layer can be strained. Energies have no zero-point, thermal or spin–orbit terms, and none is a barrier. These values haven't been checked against measurements."], "members": [{"member": "a monolayer of MoS₂, at 8.6 per nm²", "note": "Back bonds broken in the cell: 8. Added atoms that lie beneath a neighbour: 0. DFT also reached a lower structure, which doesn't count, as H₂S had come off it. The lowest that doesn't count lies 2.02 eV a cell below this one (19% of the first reaction's size). Its own record lists a doubt.", "r²SCAN+rVV10": 0.89, "RPBE": 0.98, "rev-vdW-DF2": 0.88, "HSE06": 0.92}, {"member": "a monolayer of WS₂, at 8.6 per nm²", "note": "Back bonds broken in the cell: 8. Added atoms that lie beneath a neighbour: 0. DFT also reached a lower structure, which doesn't count, as H₂S had come off it. The lowest that doesn't count lies 1.46 eV a cell below this one (13% of the first reaction's size). Its own record lists a doubt.", "r²SCAN+rVV10": 0.97, "RPBE": 1.06, "rev-vdW-DF2": 0.95, "HSE06": 1.01}], "agreement": {"margin": 0.03, "all methods": {"on_each_member's_sign": {"agree": 2, "disagree": 0}, "on_each_pair's_order": {"agree": 1, "disagree": 0}}, "RPBE against r²SCAN+rVV10": {"on_each_member's_sign": {"agree": 2, "disagree": 0}, "on_each_pair's_order": {"agree": 1, "disagree": 0}, "mean_difference": 0.09, "mean_absolute_difference_as_percent_of_the_mean_size": 9.7, "mean_absolute_difference_in_changes_between_members_as_percent_of_their_mean_size": 0.0}, "rev-vdW-DF2 against r²SCAN+rVV10": {"on_each_member's_sign": {"agree": 2, "disagree": 0}, "on_each_pair's_order": {"agree": 1, "disagree": 0}, "mean_difference": -0.015, "mean_absolute_difference_as_percent_of_the_mean_size": 1.6, "mean_absolute_difference_in_changes_between_members_as_percent_of_their_mean_size": 12.5}, "HSE06 against r²SCAN+rVV10": {"on_each_member's_sign": {"agree": 2, "disagree": 0}, "on_each_pair's_order": {"agree": 1, "disagree": 0}, "mean_difference": 0.035, "mean_absolute_difference_as_percent_of_the_mean_size": 3.8, "mean_absolute_difference_in_changes_between_members_as_percent_of_their_mean_size": 12.5}}}, {"quantity": "the rise of the vacuum level over the slab's inside, in eV", "methods_and_checks": ["r²SCAN+rVV10, on the lowest structures that a search on learned potentials and DFT's relaxations found. A mean or a change counts from the starting surface. RPBE, rev-vdW-DF2 and HSE06 are single points on the r²SCAN+rVV10 structures and lattice, and of those only rev-vdW-DF2 has dispersion. The cell keeps the untreated lattice, so a modified layer can be strained. Energies have no zero-point, thermal or spin–orbit terms, and none is a barrier. These values haven't been checked against measurements. A rebuilt layer's shift of levels depends on the structure that its search ended in, which all the methods share. In 76 such layers a second search moved it by a mean 22% (0.24 eV) in r²SCAN+rVV10, and by up to 2 eV, with a change of sign. It moved 78 plain overlayers' shifts by a mean 4%, and seven of those by 0.05 to 0.5 eV."], "members": [{"member": "a monolayer of MoS₂, at 8.6 per nm²", "note": "Its own record lists a doubt.", "r²SCAN+rVV10": -0.41, "RPBE": -0.39, "rev-vdW-DF2": -0.4, "HSE06": -0.41}, {"member": "a monolayer of WS₂, at 8.6 per nm²", "note": "Its own record lists a doubt.", "r²SCAN+rVV10": -0.37, "RPBE": -0.34, "rev-vdW-DF2": -0.36, "HSE06": -0.37}], "agreement": {"margin": 0.03, "all methods": {"on_each_member's_sign": {"agree": 2, "disagree": 0}, "on_each_pair's_order": {"agree": 1, "disagree": 0}}, "RPBE against r²SCAN+rVV10": {"on_each_member's_sign": {"agree": 2, "disagree": 0}, "on_each_pair's_order": {"agree": 1, "disagree": 0}, "mean_difference": 0.025, "mean_absolute_difference_as_percent_of_the_mean_size": 6.4, "mean_absolute_difference_in_changes_between_members_as_percent_of_their_mean_size": 25.0}, "rev-vdW-DF2 against r²SCAN+rVV10": {"on_each_member's_sign": {"agree": 2, "disagree": 0}, "on_each_pair's_order": {"agree": 1, "disagree": 0}, "mean_difference": 0.01, "mean_absolute_difference_as_percent_of_the_mean_size": 2.6, "mean_absolute_difference_in_changes_between_members_as_percent_of_their_mean_size": 0.0}, "HSE06 against r²SCAN+rVV10": {"on_each_member's_sign": {"agree": 2, "disagree": 0}, "on_each_pair's_order": {"agree": 1, "disagree": 0}, "mean_difference": 0.0, "mean_absolute_difference_as_percent_of_the_mean_size": 0.0, "mean_absolute_difference_in_changes_between_members_as_percent_of_their_mean_size": 0.0}}}]}